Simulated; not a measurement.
{"formula": "TmPO4", "space_group": "I4_1/amd", "property": "the optical frequencies, with the atoms that move in each", "method": {"name": "lattice dynamics at Γ, starting from the crystal as relaxed in HSE06", "program": "our DFT code", "run_in": "HSE06", "as_run": ["Our DFT code calculated the vibrations at Γ by perturbation theory in HSE06, for the relaxed crystal."], "in_general": "The harmonic frequencies at the zone centre of the primitive cell are calculated in the ground state's own method and magnetic order, for a metal or an insulator. They leave out the longitudinal shift, anharmonicity and the rest of the zone, so they can't show that a crystal is stable. Against 15 or more crystals' measurements, r²SCAN's and HSE06's highest frequency was typically 2 or 3% off, more if soft. Our DFT code gives the force constants, or VASP the forces on displaced atoms, from which our own scripts take them. The scripts impose the crystal's symmetry and the acoustic sum rule, and find the modes.", "caveats": ["Our PAW files hold the 4f electrons of Tm in the core, as those of a trivalent ion, so its 4f moments and levels are left out unless a method treats that shell by name."]}, "notes": ["Our DFT code calculated the vibrations at Γ by perturbation theory in HSE06, for the relaxed crystal."], "values": {"lowest_optical_vibration_at_Γ_in_cm⁻¹": 129, "highest_vibration_at_Γ_without_the_longitudinal_shift_in_cm⁻¹": 1083}, "structure": {"origin_choice": 2, "cell": {"a": 6.823, "c": 5.939}, "sites": [["Tm", "4a", 0, 0.75, 0.125], ["P", "4b", 0, 0.25, 0.375], ["O", "16h", 0, 0.0744, 0.2128]], "relaxed_in": "HSE06", "starting_structure": "a measured one from the Crystallography Open Database"}, "notes_on_the_results": {"notes": ["Optical vibrations at Γ in cm⁻¹, each with the element that has the largest share of its kinetic energy: 129 (100% O), 134 (×2, 84% Tm), 140 (95% Tm), 189 (×2, 80% O), 196 (×2, 47% O), 242 (100% O), 262 (55% O), 292 (×2, 74% O), 311 (67% O), 331 (100% O), 340 (×2, 98% O), 425 (100% O), 488 (100% O), 519 (×2, 72% O), 563 (100% O), 583 (×2, 79% O), 635 (66% O), 661 (71% O), 1001 (100% O), 1008 (×2, 59% O), 1017 (100% O), 1042 (×2, 59% O), 1081 (55% O), 1083 (60% O). In a polar crystal these are the transverse frequencies.", "Each element's frequency in cm⁻¹, if one of its atoms moved in every primitive cell, all in step, with the other atoms held, as a root mean square over sites and directions: Tm 150, P 749 and O 607. The root mean square of all the frequencies at Γ, with the three acoustic ones as zero, is 585 cm⁻¹."]}, "run_times": {"this_calculation": ["Our DFT code, HSE06 DFPT Γ-point phonons with their ground state (12 atoms, 4×4×4 k-mesh): 9.5 min on 16 vCPUs (Intel Xeon)."]}}